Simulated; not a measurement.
{"formula": "Sc5Rh6Sn", "space_group": "Immm", "property": "Mössbauer parameters", "of": {"nucleus": "119Sn"}, "method": {"name": "r²SCAN", "program": "dft", "known_error": "In our tests its isomer shifts missed 27 measured ones by 0.12 mm/s on average, and its splittings were typically a quarter off, and too large for tin(II)."}, "notes": ["The parameters are for atoms at rest. Velocities are for the γ ray of 23.87 keV. The splitting has the sign of eQVzz, for the excited level's tabulated quadrupole moment Q of −132 mb (Stone, IAEA, INDC(NDS)-0833, 2021).", "The isomer shift is against CaSnO₃ or SnO₂, from the density at the nucleus by a straight line that is fitted to the measured shifts of 27 sites. How well it ranks similar crystals hasn't been tested.", "Spin–orbit coupling is left out, which can move the gradients at and beside Sn. In our tests it moved some heavy elements' by next to nothing, and Bi's in Bi₂Se₃ by over half."], "structure": {"cell": {"a": 4.537, "b": 6.414, "c": 13.592}, "sites": [["Sc", "2a", 0, 0, 0], ["Sc", "4i", 0, 0, 0.3377], ["Sc", "4j", 0.5, 0, 0.1687], ["Rh", "4h", 0, 0.2561, 0.5], ["Rh", "8l", 0, 0.2479, 0.1674], ["Sn", "2d", 0.5, 0, 0.5]], "relaxed_in": "r²SCAN", "starting_structure": "a guess, made by putting other elements into another crystal's structure, and relaxing or resizing it with learned potentials"}, "values": {"sites": {"Sn": {"isomer_shift_mm_per_s": 1.34, "quadrupole_splitting_mm_per_s": -0.14, "Vzz_1e21_V_per_m2": 1.72, "asymmetry": 0.01, "Vzz_axis": "along b"}}}, "ground_state": {"method": "r²SCAN", "program": "dft", "energy_above_hull_meV_per_atom": 10, "magnetic_order": "none"}, "notes_on_the_results": {"notes": ["By Löwdin's projections, Sn's valence shell holds 1.32 s and 3.02 p electrons, of which the p orbital along the axis of Vzz holds 0.99 electrons, and the two across it 1.02 each on average. These counts move charge from anions to cations, so they compare only between sites with like neighbours, and to about 0.03 electron. In our tests an imbalance of under 0.2 electron followed the gradient poorly. In a few test crystals an s electron was worth about +3.6 mm/s of shift, and a p electron −0.4."]}, "run_times": {"this_property": ["r²SCAN single point with electric field gradients, 2 runs (12 atoms): 7 s (480 k-points) and 29 s (960 k-points) on 16 vCPUs.", "r²SCAN single point (12 atoms, 480 k-points): 14 s on 16 vCPUs (AMD EPYC).", "Together these used 13 vCPU-minutes."]}}